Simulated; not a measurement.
{"material": "amorphous Ti₀.₇Hf₀.₃O₂ on InP", "family": "amorphous insulators on silicon, germanium and other cubic channels", "design": {"channel": "InP", "host": "Ti", "guest": "Hf", "share": 0.3, "nitrogen": 0}, "what": "one periodic stack of amorphous Ti₀.₇Hf₀.₃O₂ and InP(001), with two interfaces", "formula": "Hf14In48Ti33O106P40", "method": "A stack is periodic, with two abrupt interfaces on InP(001), and has no native oxide, interlayer, hydrogen or fixed charge. Both of the channel's faces end in In. The insulator has just enough extra anions to take the electrons of the faces' cut bonds. The insulator was melted and quenched between the faces by the learned potential PET-MAD, with every mass set to 25 u, under restraints that keep the channel whole, its back bonds free of anions, the anions apart and the film unpolarised. Then r²SCAN relaxed it for up to about eight steps at one k-point, with the channel's inner planes held, and lined up the two sides by the potentials at their atoms. The insulator's edges are medians over 6 cells of the glass alone, which PET-MAD quenched and r²SCAN relaxed. They are from PBE0 with 1/ε∞ of exact exchange, in one snapshot of PET-MAD's zero-point and 300 K vibrations. The channel's edges are HSE06's at r²SCAN's lattice, with the valence edge raised as spin–orbit coupling raises r²SCAN's. The code is our DFT code, but for the channel's lattice and spin–orbit shift and the glass's ε∞, which are VASP's.", "check_against_measurements": {"summary": "This method failed its check, against internal photoemission from one group on 12 channels and photoemission from seven groups on silicon. Between channels, a change in the insulator's conduction edge over the channel's valence edge was 0.68 eV off (root mean square), where 0.5 was allowed and predicting no change gives 0.70. A change of insulator was 0.69 eV off for electrons, against 0.64, and 0.87 for holes, against 0.92. Without silica, both were about twice as far off as predicting no change. Against internal photoemission, the conduction edges of insulators other than silica lay 0.5 eV too low on silicon, on average, and 0.5 eV too high on germanium. Barriers for holes were 0.7 eV too high on average, and Al₂O₃'s and HfO₂'s on silicon 0.9 to 2.3 eV too high. Nine of the alloy channels weren't compared, SiGe among them. The channel's gap, which the barrier for electrons subtracts, is unchecked, as are the density, the permittivity and the bonds.", "properties": {}}, "caveats": ["The potential feels no long-range field, and it sets where the ions near the interface end up, and so the interface's dipole. Melting eight pairs again in r²SCAN moved their mean barriers by up to 0.7 eV, and the standard errors leave that out.", "A stack has a gap if r²SCAN gives it over 0.3 eV at its one k-point. The others are averaged in, and the mean is unsound if they are the majority.", "By our own rule, a cell is partly crystallised if its cations' strongest Bragg peak is over half a perfect crystal's. Glassy ones have 0.15 to 0.4 of it, and some lie between.", "The hybrid's gaps of these glasses can miss those of real films by about 2 eV either way. Silica's is 9.9 eV against a measured 8.9 (Afanas'ev and Stesmans, 2000)."], "this_stack": {"electron_barrier_ev": 1.327, "hole_barrier_ev": 2.26, "r2scan_gap_at_one_k_point_ev": 1.821}, "mean_of_all_stacks": {"electron_barrier_ev": 1.465, "hole_barrier_ev": 2.123, "percent_with_a_gap": 100.0}, "partly_crystallised": false, "strongest_bragg_peak_of_the_cations": 0.184, "mean_atom_of_the_channel_faces": {"bonds_to_insulator_anions": 2.5, "bonds_to_insulator_cations": 0.375, "bonds_along_the_face": 0.0, "share_with_under_four_bonds": 0.0}, "largest_force_left_ev_angstrom": 0.056, "quench_ps": 14.1, "structure_from_learned_potential": {"lattice_angstrom": [[11.81, 0.0, 0.0], [0.0, 11.81, 0.0], [0.0, 0.0, 31.22]], "sites_fractional": [["In", 0.0034, 0.001, 0.4719], ["In", 0.2325, 0.2461, 0.4796], ["In", 0.9895, 0.4938, 0.469], ["In", 0.2529, 0.7206, 0.4728], ["In", 0.5266, 0.0161, 0.4786], ["In", 0.7429, 0.2615, 0.4727], ["In", 0.4776, 0.4368, 0.487], ["In", 0.7601, 0.7703, 0.4701], ["P", 0.1219, 0.3716, 0.4261], ["P", 0.3727, 0.1209, 0.4329], ["P", 0.1352, 0.871, 0.4296], ["P", 0.3886, 0.6058, 0.4296], ["P", 0.6129, 0.376, 0.4259], ["P", 0.8717, 0.1286, 0.4278], ["P", 0.624, 0.8845, 0.4248], ["P", 0.869, 0.6286, 0.4251], ["In", 0.9978, 0.2488, 0.3787], ["In", 0.2542, 0.0002, 0.3807], ["In", 0.0032, 0.7519, 0.3798], ["In", 0.2513, 0.5004, 0.3799], ["In", 0.4926, 0.2436, 0.3801], ["In", 0.7515, 0.0041, 0.378], ["In", 0.4968, 0.7467, 0.3807], ["In", 0.7444, 0.4993, 0.379], ["P", 0.125, 0.125, 0.331], ["P", 0.375, 0.375, 0.331], ["P", 0.125, 0.625, 0.331], ["P", 0.375, 0.875, 0.331], ["P", 0.625, 0.125, 0.331], ["P", 0.875, 0.375, 0.331], ["P", 0.625, 0.625, 0.331], ["P", 0.875, 0.875, 0.331], ["In", 0.0, 0.0, 0.2837], ["In", 0.25, 0.25, 0.2837], ["In", 0.0, 0.5, 0.2837], ["In", 0.25, 0.75, 0.2837], ["In", 0.5, 0.0, 0.2837], ["In", 0.75, 0.25, 0.2837], ["In", 0.5, 0.5, 0.2837], ["In", 0.75, 0.75, 0.2837], ["P", 0.125, 0.375, 0.2364], ["P", 0.375, 0.125, 0.2364], ["P", 0.125, 0.875, 0.2364], ["P", 0.375, 0.625, 0.2364], ["P", 0.625, 0.375, 0.2364], ["P", 0.875, 0.125, 0.2364], ["P", 0.625, 0.875, 0.2364], ["P", 0.875, 0.625, 0.2364], ["In", 0.0, 0.25, 0.1891], ["In", 0.25, 0.0, 0.1891], ["In", 0.0, 0.75, 0.1891], ["In", 0.25, 0.5, 0.1891], ["In", 0.5, 0.25, 0.1891], ["In", 0.75, 0.0, 0.1891], ["In", 0.5, 0.75, 0.1891], ["In", 0.75, 0.5, 0.1891], ["P", 0.125, 0.125, 0.1419], ["P", 0.375, 0.375, 0.1419], ["P", 0.125, 0.625, 0.1419], ["P", 0.375, 0.875, 0.1419], ["P", 0.625, 0.125, 0.1419], ["P", 0.875, 0.375, 0.1419], ["P", 0.625, 0.625, 0.1419], ["P", 0.875, 0.875, 0.1419], ["In", 0.0031, 0.9967, 0.0958], ["In", 0.2577, 0.2451, 0.0947], ["In", 0.9971, 0.502, 0.0947], ["In", 0.2471, 0.7511, 0.0946], ["In", 0.4968, 0.0046, 0.0944], ["In", 0.7446, 0.2558, 0.0929], ["In", 0.5048, 0.4954, 0.093], ["In", 0.7567, 0.7406, 0.0935], ["P", 0.1292, 0.3753, 0.0523], ["P", 0.3834, 0.1314, 0.0428], ["P", 0.1226, 0.874, 0.0469], ["P", 0.3711, 0.6205, 0.049], ["P", 0.6322, 0.3824, 0.04], ["P", 0.8766, 0.1248, 0.0504], ["P", 0.6242, 0.872, 0.052], ["P", 0.8769, 0.6149, 0.0424], ["In", 0.0072, 0.2501, 0.0072], ["In", 0.2474, 0.0045, 0.0012], ["In", 0.997, 0.7535, 0.9982], ["In", 0.2524, 0.4893, 0.0026], ["In", 0.5042, 0.264, 0.9909], ["In", 0.7742, 0.9772, 0.0098], ["In", 0.4855, 0.7612, 0.0067], ["In", 0.7626, 0.4961, 0.9841], ["O", 0.0099, 0.4838, 0.5411], ["Ti", 0.1665, 0.7921, 0.7628], ["Ti", 0.524, 0.6272, 0.7531], ["O", 0.2858, 0.9035, 0.5873], ["Hf", 0.9644, 0.4496, 0.8219], ["O", 0.8787, 0.8852, 0.4972], ["O", 0.1271, 0.3122, 0.6577], ["Ti", 0.6277, 0.0421, 0.9051], ["O", 0.4964, 0.4911, 0.6348], ["O", 0.1102, 0.0208, 0.6664], ["O", 0.09, 0.4213, 0.7781], ["Hf", 0.7423, 0.8075, 0.9278], ["O", 0.534, 0.9535, 0.8124], ["Ti", 0.9701, 0.3163, 0.6728], ["O", 0.4315, 0.1058, 0.7435], ["Ti", 0.2076, 0.6988, 0.681], ["Ti", 0.5911, 0.4663, 0.5861], ["O", 0.3439, 0.3495, 0.5079], ["O", 0.655, 0.96, 0.7372], ["Hf", 0.6955, 0.964, 0.6286], ["O", 0.6196, 0.7567, 0.7833], ["O", 0.2925, 0.4203, 0.6235], ["Ti", 0.8409, 0.5082, 0.6443], ["O", 0.2415, 0.8157, 0.888], ["O", 0.9673, 0.19, 0.7094], ["Ti", 0.5778, 0.2669, 0.8862], ["Hf", 0.7992, 0.5245, 0.7443], ["O", 0.4216, 0.6288, 0.7968], ["O", 0.5821, 0.1901, 0.6834], ["Hf", 0.3789, 0.8766, 0.9207], ["O", 0.2171, 0.2067, 0.8956], ["Ti", 0.3325, 0.7013, 0.8346], ["O", 0.5913, 0.3574, 0.537], ["O", 0.6705, 0.6942, 0.8735], ["O", 0.8748, 0.1021, 0.7973], ["O", 0.6021, 0.3129, 0.6113], ["Ti", 0.0848, 0.5389, 0.7437], ["Ti", 0.8755, 0.4055, 0.5543], ["O", 0.7149, 0.9794, 0.9474], ["O", 0.0659, 0.3882, 0.8732], ["Ti", 0.3456, 0.4663, 0.6735], ["O", 0.0977, 0.0941, 0.9798], ["Ti", 0.6859, 0.8111, 0.7277], ["O", 0.6362, 0.5323, 0.7633], ["O", 0.0817, 0.7075, 0.944], ["Ti", 0.6948, 0.2229, 0.6461], ["Hf", 0.0344, 0.1705, 0.5607], ["O", 0.9414, 0.1684, 0.9161], ["O", 0.7456, 0.8882, 0.5777], ["O", 0.8351, 0.4065, 0.4968], ["Hf", 0.9, 0.7127, 0.8386], ["Ti", 0.6984, 0.5049, 0.8682], ["O", 0.4401, 0.5722, 0.7071], ["O", 0.8624, 0.8507, 0.802], ["O", 0.0888, 0.8016, 0.5596], ["O", 0.7906, 0.0818, 0.6624], ["O", 0.9492, 0.5841, 0.7749], ["O", 0.4515, 0.2111, 0.8645], ["O", 0.689, 0.1543, 0.8698], ["Hf", 0.913, 0.7818, 0.6809], ["O", 0.1972, 0.5377, 0.6962], ["O", 0.4579, 0.7656, 0.8683], ["O", 0.453, 0.1202, 0.5681], ["Ti", 0.4309, 0.1971, 0.6974], ["O", 0.497, 0.5446, 0.5419], ["O", 0.3813, 0.3425, 0.7042], ["O", 0.5415, 0.8129, 0.9425], ["O", 0.3201, 0.1439, 0.6623], ["Ti", 0.5795, 0.2059, 0.561], ["Ti", 0.3401, 0.1094, 0.8829], ["O", 0.7468, 0.8436, 0.671], ["O", 0.6343, 0.7208, 0.5121], ["O", 0.35, 0.8588, 0.9836], ["O", 0.8338, 0.3753, 0.7765], ["O", 0.8473, 0.8344, 0.9805], ["Ti", 0.9315, 0.969, 0.7778], ["O", 0.3338, 0.7156, 0.5339], ["Hf", 0.8996, 0.8521, 0.5603], ["O", 0.1026, 0.6368, 0.4908], ["O", 0.4912, 0.9128, 0.5322], ["O", 0.7612, 0.4714, 0.5902], ["O", 0.9481, 0.4607, 0.7014], ["O", 0.1679, 0.6435, 0.7767], ["O", 0.2705, 0.8232, 0.8055], ["Ti", 0.1726, 0.1574, 0.6474], ["O", 0.6809, 0.9052, 0.8742], ["O", 0.9679, 0.4188, 0.6176], ["O", 0.2806, 0.0234, 0.8431], ["O", 0.3293, 0.6501, 0.6432], ["O", 0.8761, 0.3239, 0.8536], ["O", 0.9268, 0.9443, 0.7183], ["O", 0.6395, 0.177, 0.7816], ["Ti", 0.5266, 0.6967, 0.5489], ["O", 0.5738, 0.1612, 0.9399], ["O", 0.681, 0.1249, 0.5962], ["O", 0.0863, 0.2998, 0.9469], ["O", 0.8749, 0.7665, 0.896], ["Hf", 0.5043, 0.657, 0.6489], ["O", 0.0817, 0.0039, 0.8843], ["O", 0.4241, 0.6114, 0.9452], ["O", 0.2696, 0.7939, 0.7191], ["O", 0.8059, 0.5576, 0.83], ["Ti", 0.2849, 0.7358, 0.5895], ["O", 0.4475, 0.7654, 0.5991], ["O", 0.999, 0.9993, 0.5592], ["O", 0.6131, 0.6368, 0.5973], ["O", 0.2894, 0.0253, 0.9331], ["O", 0.0053, 0.5857, 0.8631], ["Ti", 0.1902, 0.3745, 0.9068], ["O", 0.2466, 0.608, 0.8649], ["O", 0.5521, 0.3672, 0.9317], ["Ti", 0.0538, 0.6508, 0.546], ["Ti", 0.0899, 0.1272, 0.9224], ["Hf", 0.7752, 0.2362, 0.8115], ["Hf", 0.1167, 0.9337, 0.6056], ["O", 0.062, 0.727, 0.7117], ["Ti", 0.1195, 0.6778, 0.8903], ["Ti", 0.5622, 0.0533, 0.7684], ["O", 0.8866, 0.2545, 0.5548], ["O", 0.5296, 0.9572, 0.6275], ["Ti", 0.9451, 0.0694, 0.6753], ["O", 0.1399, 0.3024, 0.5601], ["O", 0.0848, 0.9284, 0.7879], ["Ti", 0.4225, 0.4601, 0.9233], ["O", 0.3338, 0.4002, 0.8841], ["O", 0.7856, 0.4638, 0.9141], ["O", 0.8817, 0.3587, 0.9775], ["O", 0.3708, 0.3785, 0.9739], ["O", 0.951, 0.8888, 0.6295], ["O", 0.1685, 0.5977, 0.5843], ["O", 0.6298, 0.1482, 0.5067], ["Ti", 0.1592, 0.9178, 0.848], ["O", 0.8116, 0.3177, 0.6598], ["O", 0.1945, 0.5006, 0.9407], ["O", 0.4752, 0.0, 0.8955], ["O", 0.0963, 0.1385, 0.5001], ["O", 0.9031, 0.6861, 0.5484], ["O", 0.6738, 0.6482, 0.9556], ["O", 0.5391, 0.5298, 0.8837], ["O", 0.9019, 0.6472, 0.6427], ["O", 0.8105, 0.7105, 0.7299], ["Ti", 0.5504, 0.6631, 0.9154], ["Hf", 0.1379, 0.428, 0.5992], ["Ti", 0.5884, 0.8251, 0.836], ["O", 0.1778, 0.098, 0.5938], ["Ti", 0.4348, 0.9659, 0.5817], ["O", 0.9889, 0.1691, 0.6289], ["O", 0.5671, 0.7348, 0.7036], ["O", 0.0615, 0.781, 0.8476], ["Hf", 0.9311, 0.3346, 0.9153], ["O", 0.1658, 0.7843, 0.6358], ["O", 0.6559, 0.3637, 0.8471], ["O", 0.7345, 0.5235, 0.6841]]}, "structure_after_r2scan": {"lattice_angstrom": [[11.81, 0.0, 0.0], [0.0, 11.81, 0.0], [0.0, 0.0, 31.22]], "sites_fractional": [["In", 0.0047, 0.0025, 0.4718], ["In", 0.2332, 0.2528, 0.4805], ["In", 0.9919, 0.4986, 0.4666], ["In", 0.2538, 0.7267, 0.4708], ["In", 0.5271, 0.019, 0.4775], ["In", 0.7445, 0.2647, 0.472], ["In", 0.4778, 0.4453, 0.4841], ["In", 0.7608, 0.7724, 0.4684], ["P", 0.1238, 0.3738, 0.4253], ["P", 0.3725, 0.1246, 0.4332], ["P", 0.1359, 0.8748, 0.4286], ["P", 0.3899, 0.6092, 0.4288], ["P", 0.6145, 0.3778, 0.4249], ["P", 0.8727, 0.1306, 0.428], ["P", 0.624, 0.8871, 0.424], ["P", 0.8695, 0.6312, 0.4237], ["In", 0.9989, 0.2498, 0.3786], ["In", 0.2563, 0.0034, 0.3804], ["In", 0.0047, 0.7537, 0.3793], ["In", 0.2527, 0.502, 0.3795], ["In", 0.4937, 0.2443, 0.3801], ["In", 0.7531, 0.006, 0.3778], ["In", 0.4988, 0.7485, 0.3801], ["In", 0.7456, 0.4996, 0.3785], ["P", 0.125, 0.125, 0.331], ["P", 0.375, 0.375, 0.331], ["P", 0.125, 0.625, 0.331], ["P", 0.375, 0.875, 0.331], ["P", 0.625, 0.125, 0.331], ["P", 0.875, 0.375, 0.331], ["P", 0.625, 0.625, 0.331], ["P", 0.875, 0.875, 0.331], ["In", 0.0, 0.0, 0.2837], ["In", 0.25, 0.25, 0.2837], ["In", 0.0, 0.5, 0.2837], ["In", 0.25, 0.75, 0.2837], ["In", 0.5, 0.0, 0.2837], ["In", 0.75, 0.25, 0.2837], ["In", 0.5, 0.5, 0.2837], ["In", 0.75, 0.75, 0.2837], ["P", 0.125, 0.375, 0.2364], ["P", 0.375, 0.125, 0.2364], ["P", 0.125, 0.875, 0.2364], ["P", 0.375, 0.625, 0.2364], ["P", 0.625, 0.375, 0.2364], ["P", 0.875, 0.125, 0.2364], ["P", 0.625, 0.875, 0.2364], ["P", 0.875, 0.625, 0.2364], ["In", 0.0, 0.25, 0.1891], ["In", 0.25, 0.0, 0.1891], ["In", 0.0, 0.75, 0.1891], ["In", 0.25, 0.5, 0.1891], ["In", 0.5, 0.25, 0.1891], ["In", 0.75, 0.0, 0.1891], ["In", 0.5, 0.75, 0.1891], ["In", 0.75, 0.5, 0.1891], ["P", 0.125, 0.125, 0.1419], ["P", 0.375, 0.375, 0.1419], ["P", 0.125, 0.625, 0.1419], ["P", 0.375, 0.875, 0.1419], ["P", 0.625, 0.125, 0.1419], ["P", 0.875, 0.375, 0.1419], ["P", 0.625, 0.625, 0.1419], ["P", 0.875, 0.875, 0.1419], ["In", 0.0028, 0.9966, 0.0947], ["In", 0.2598, 0.2422, 0.0945], ["In", 0.9963, 0.5026, 0.0942], ["In", 0.2464, 0.7521, 0.0944], ["In", 0.4992, 0.0013, 0.0937], ["In", 0.7468, 0.2545, 0.0928], ["In", 0.5062, 0.4945, 0.0931], ["In", 0.7555, 0.7418, 0.0926], ["P", 0.1263, 0.3701, 0.0526], ["P", 0.3868, 0.1299, 0.0418], ["P", 0.1236, 0.8745, 0.0448], ["P", 0.3712, 0.6202, 0.0499], ["P", 0.6367, 0.3837, 0.0401], ["P", 0.8756, 0.1234, 0.0481], ["P", 0.6214, 0.8675, 0.0486], ["P", 0.8777, 0.6167, 0.0407], ["In", 0.0059, 0.2501, 0.0047], ["In", 0.2503, 0.0051, 0.9992], ["In", 0.9978, 0.7536, 0.9954], ["In", 0.2569, 0.4808, 0.0061], ["In", 0.5123, 0.2625, 0.9912], ["In", 0.7712, 0.9754, 0.0075], ["In", 0.4809, 0.7543, 0.0025], ["In", 0.7625, 0.498, 0.9828], ["O", 0.0103, 0.4892, 0.538], ["Ti", 0.1665, 0.797, 0.7605], ["Ti", 0.5225, 0.6328, 0.7506], ["O", 0.2857, 0.9084, 0.5836], ["Hf", 0.964, 0.4557, 0.8199], ["O", 0.8768, 0.889, 0.4954], ["O", 0.1268, 0.3156, 0.6526], ["Ti", 0.6288, 0.0477, 0.9024], ["O", 0.4943, 0.4965, 0.6319], ["O", 0.1116, 0.0265, 0.6626], ["O", 0.0883, 0.4255, 0.7759], ["Hf", 0.7434, 0.8116, 0.9247], ["O", 0.531, 0.9589, 0.8092], ["Ti", 0.971, 0.3235, 0.6694], ["O", 0.4298, 0.113, 0.7405], ["Ti", 0.2043, 0.7039, 0.6782], ["Ti", 0.5901, 0.4734, 0.5835], ["O", 0.3468, 0.3569, 0.5067], ["O", 0.6518, 0.9668, 0.7337], ["Hf", 0.6935, 0.9703, 0.6263], ["O", 0.6175, 0.7627, 0.7807], ["O", 0.2913, 0.4261, 0.62], ["Ti", 0.8409, 0.5138, 0.6413], ["O", 0.2368, 0.8235, 0.885], ["O", 0.9705, 0.1968, 0.7053], ["Ti", 0.5776, 0.2747, 0.8858], ["Hf", 0.7972, 0.5286, 0.7422], ["O", 0.4187, 0.633, 0.7941], ["O", 0.5818, 0.1955, 0.6802], ["Hf", 0.379, 0.8793, 0.9177], ["O", 0.2176, 0.2112, 0.8932], ["Ti", 0.3303, 0.704, 0.8323], ["O", 0.5914, 0.3638, 0.5345], ["O", 0.6662, 0.699, 0.87], ["O", 0.8762, 0.11, 0.7935], ["O", 0.603, 0.3196, 0.6085], ["Ti", 0.0821, 0.5416, 0.7409], ["Ti", 0.8744, 0.4127, 0.551], ["O", 0.7173, 0.9827, 0.9441], ["O", 0.067, 0.4016, 0.8724], ["Ti", 0.344, 0.4727, 0.6701], ["O", 0.1014, 0.0983, 0.9775], ["Ti", 0.6844, 0.8174, 0.7257], ["O", 0.6342, 0.5381, 0.7606], ["O", 0.0799, 0.6999, 0.9407], ["Ti", 0.6946, 0.2293, 0.643], ["Hf", 0.0338, 0.1757, 0.5573], ["O", 0.9434, 0.1739, 0.9155], ["O", 0.7442, 0.8937, 0.5758], ["O", 0.8345, 0.4144, 0.494], ["Hf", 0.8974, 0.7202, 0.8334], ["Ti", 0.6971, 0.5097, 0.8662], ["O", 0.441, 0.5762, 0.7043], ["O", 0.8622, 0.8591, 0.7964], ["O", 0.0899, 0.8067, 0.556], ["O", 0.791, 0.0877, 0.6593], ["O", 0.9477, 0.5887, 0.7716], ["O", 0.4547, 0.2135, 0.8628], ["O", 0.6911, 0.162, 0.868], ["Hf", 0.911, 0.7885, 0.6784], ["O", 0.1956, 0.5427, 0.6934], ["O", 0.4533, 0.7692, 0.8656], ["O", 0.4515, 0.1244, 0.5647], ["Ti", 0.4308, 0.2034, 0.6944], ["O", 0.4965, 0.5506, 0.54], ["O", 0.3788, 0.3477, 0.7007], ["O", 0.543, 0.8169, 0.939], ["O", 0.3235, 0.1475, 0.6582], ["Ti", 0.5772, 0.2125, 0.5583], ["Ti", 0.3424, 0.1132, 0.8805], ["O", 0.746, 0.8505, 0.6688], ["O", 0.6332, 0.722, 0.5095], ["O", 0.3492, 0.8578, 0.9799], ["O", 0.8311, 0.3801, 0.7742], ["O", 0.8494, 0.8363, 0.9768], ["Ti", 0.934, 0.9778, 0.7738], ["O", 0.3356, 0.7205, 0.5317], ["Hf", 0.898, 0.8563, 0.5584], ["O", 0.1036, 0.642, 0.4875], ["O", 0.4936, 0.9144, 0.5311], ["O", 0.761, 0.4781, 0.5875], ["O", 0.9509, 0.4654, 0.6988], ["O", 0.1646, 0.6486, 0.7736], ["O", 0.271, 0.8268, 0.8028], ["Ti", 0.1758, 0.1619, 0.6439], ["O", 0.6798, 0.9099, 0.8707], ["O", 0.9689, 0.426, 0.6144], ["O", 0.282, 0.0305, 0.8396], ["O", 0.3279, 0.6532, 0.6411], ["O", 0.8805, 0.3266, 0.8512], ["O", 0.9286, 0.9516, 0.7144], ["O", 0.6392, 0.181, 0.7799], ["Ti", 0.5253, 0.704, 0.5465], ["O", 0.5772, 0.1643, 0.9381], ["O", 0.6784, 0.1307, 0.594], ["O", 0.0892, 0.308, 0.945], ["O", 0.8732, 0.7719, 0.8908], ["Hf", 0.5035, 0.6625, 0.6466], ["O", 0.0817, 0.0117, 0.881], ["O", 0.4303, 0.6179, 0.9469], ["O", 0.2698, 0.7958, 0.7166], ["O", 0.8035, 0.5634, 0.8267], ["Ti", 0.2854, 0.7398, 0.5873], ["O", 0.4457, 0.7707, 0.5976], ["O", 0.9999, 0.0035, 0.5549], ["O", 0.612, 0.6431, 0.5951], ["O", 0.2914, 0.0291, 0.9305], ["O", 0.0042, 0.5959, 0.8575], ["Ti", 0.1947, 0.3763, 0.9041], ["O", 0.2415, 0.613, 0.8632], ["O", 0.5508, 0.3702, 0.932], ["Ti", 0.0543, 0.6573, 0.5424], ["Ti", 0.0914, 0.1316, 0.9207], ["Hf", 0.7749, 0.2413, 0.8099], ["Hf", 0.118, 0.9395, 0.6019], ["O", 0.0605, 0.7345, 0.7082], ["Ti", 0.1159, 0.6899, 0.8857], ["Ti", 0.56, 0.0594, 0.7657], ["O", 0.8871, 0.2611, 0.5504], ["O", 0.5282, 0.9625, 0.6257], ["Ti", 0.9453, 0.0764, 0.6715], ["O", 0.1398, 0.3076, 0.5554], ["O", 0.0872, 0.9381, 0.7841], ["Ti", 0.4145, 0.464, 0.9264], ["O", 0.3415, 0.398, 0.8832], ["O", 0.7871, 0.4679, 0.911], ["O", 0.8826, 0.3622, 0.9751], ["O", 0.3807, 0.3772, 0.9774], ["O", 0.9523, 0.8926, 0.626], ["O", 0.1678, 0.6035, 0.5813], ["O", 0.6293, 0.1522, 0.5054], ["Ti", 0.1591, 0.9274, 0.8442], ["O", 0.8137, 0.3236, 0.656], ["O", 0.2287, 0.4938, 0.9408], ["O", 0.4759, 0.0033, 0.8929], ["O", 0.0971, 0.1421, 0.4974], ["O", 0.903, 0.6912, 0.5456], ["O", 0.6783, 0.6514, 0.9523], ["O", 0.5381, 0.5314, 0.8838], ["O", 0.9008, 0.6531, 0.6405], ["O", 0.809, 0.7157, 0.7269], ["Ti", 0.553, 0.6655, 0.9136], ["Hf", 0.1381, 0.4334, 0.5949], ["Ti", 0.5848, 0.8308, 0.8338], ["O", 0.1785, 0.104, 0.5901], ["Ti", 0.4344, 0.9711, 0.5795], ["O", 0.9877, 0.172, 0.6245], ["O", 0.5664, 0.7397, 0.7012], ["O", 0.0588, 0.7913, 0.8423], ["Hf", 0.9333, 0.3403, 0.9133], ["O", 0.1681, 0.7906, 0.6324], ["O", 0.6568, 0.3687, 0.8451], ["O", 0.7357, 0.5256, 0.6817]]}, "definitions": "The barrier for holes is the channel's valence edge less the insulator's, and that for electrons is the insulator's conduction edge less the channel's. By our own rule, the glass's valence edge passes over one filled level for every 20 anions, which in oxides usually puts it 0.2 to 0.7 eV under the highest, and with nitrogen can put it further. Its conduction edge passes over up to as many empty levels that are spread over fewer than ten atoms.", "run_times": ["r²SCAN and HSE06 on the channel's crystal in our DFT code (8 atoms): 28 s on 16 vCPUs (AMD EPYC).", "melt, quench and vibrations of the glass with PET-MAD, 6 runs (102 atoms): 1,561 to 2,541 s each on 4 vCPUs (AMD EPYC).", "r²SCAN relaxation of the glass in our DFT code, 6 runs (102 atoms): 176 to 588 s each on 16 vCPUs (AMD EPYC).", "levels of the glass in our DFT code, once with HSE06 and twice with dielectric-dependent PBE0, 6 runs (102 atoms): 340 to 670 s each on 16 vCPUs (AMD EPYC).", "melt and quench of the insulator on the channel with PET-MAD, 10 runs (241 atoms): 702 to 1,224 s each on 16 vCPUs (AMD EPYC, Intel Xeon).", "r²SCAN relaxation of the stack in our DFT code, 10 runs (241 atoms): 287 to 960 s each on 16 vCPUs (AMD EPYC, Intel Xeon)."]}